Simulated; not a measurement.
{"formula": "SrSe2F10", "space_group": "C2/c", "property": "band gap", "method": {"name": "HSE06, without phonons or spin–orbit coupling, but for the values that name the coupling", "program": "dft"}, "notes": ["HSE06's band edges were sought on its k-mesh, at points where the ground state's bands lie at or near their edges, and where its own levels pointed to a narrower gap. So a place that symmetry doesn't fix is usually taken from those bands, and is only rough.", "Coordinates of k are in the reciprocal axes of the conventional cell."], "structure": {"cell": {"a": 16.661, "b": 4.523, "c": 9.712, "beta": 112.51}, "sites": [["Sr", "4e", 0, 0.0637, 0.25], ["Se", "8f", 0.1533, 0.4407, 0.5654], ["F", "8f", 0.0574, 0.2486, 0.5477], ["F", "8f", 0.0719, 0.4187, 0.8693], ["F", "8f", 0.1092, 0.2809, 0.1559], ["F", "8f", 0.1661, 0.108, 0.462], ["F", "8f", 0.1996, 0.2537, 0.7385]], "relaxed_in": "r²SCAN+rVV10", "starting_structure": "a guess, made by putting other elements into a known structure and scaling its cell"}, "values": {"band_gap_eV": 6.42, "gap_type": "indirect", "valence_top_at": "Γ", "conduction_bottom_at": "near k = (0.99, 0.31, 0.01)", "least_direct_gap_eV": 6.54, "least_direct_gap_at": "near k = (0.92, 0.3, −0.21)", "band_gap_with_spin_orbit_eV": 6.4}, "ground_state": {"method": "r²SCAN+rVV10", "program": "dft", "energy_above_hull_meV_per_atom": 0, "band_gap_eV": 5.24, "magnetic_order": "none"}, "notes_on_the_results": {"notes": ["The gap with spin–orbit coupling is HSE06's, less the 0.02 eV that the coupling takes from the gap in r²SCAN on this structure."], "on_the_method": {"known_error": "In our tests on 19 halides to which it gave over 6 eV, HSE06 was 2 eV narrower than the measured gap on average."}}, "run_times": {"this_property": ["HSE06 single point with band energies (26 atoms, 16 k-points, bands at 5 k-points): 25 s on 16 vCPUs (AMD EPYC).", "r²SCAN single point (26 atoms, 36 k-points): 13 s on 4 vCPUs (AMD EPYC).", "r²SCAN single point (26 atoms, 108 k-points): 10 s on 16 vCPUs (AMD EPYC).", "r²SCAN single point with band energies, 3 runs (26 atoms, 36 k-points): from 7 s (bands at 15 k-points) to 15 s (bands at 49 k-points) on 16 vCPUs (AMD EPYC), summing to 36 s.", "r²SCAN+SOC single point with band energies (26 atoms, 36 k-points, with a search for the band edges over many further k-points): 24 s on 16 vCPUs (AMD EPYC).", "Together these used 26 vCPU-minutes.", "Of these, the runs added for a study of the band edges with spin–orbit coupling (methods run: r²SCAN, r²SCAN+SOC) used 20 vCPU-minutes.", "A calculation may also rest on runs that weren't added for it."]}}